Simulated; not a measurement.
{"material": "amorphous Lu₀.₆Hf₀.₄O₁.₂₄N₀.₃₁ on Ge₇Sn", "family": "amorphous insulators on silicon, germanium and other cubic channels", "design": {"channel": "Ge7Sn", "host": "Lu", "guest": "Hf", "share": 0.4, "nitrogen": 0.2}, "what": "one periodic stack of amorphous Lu₀.₆Hf₀.₄O₁.₂₄N₀.₃₁ and Ge₇Sn(001), with two interfaces", "formula": "Hf21Lu31Sn12Ge76N19O76", "method": "A stack is periodic, with two abrupt interfaces on Ge₇Sn(001), and has no native oxide, interlayer, hydrogen or fixed charge. The insulator has just enough extra anions to take the electrons of the faces' cut bonds. The channel is an unstrained, ordered cell of eight atoms, and not a random alloy. The insulator was melted and quenched between the faces by the learned potential PET-MAD, with every mass set to 25 u, under restraints that keep the channel whole, its back bonds free of anions, the anions apart and the film unpolarised. Then r²SCAN relaxed it for up to about eight steps at one k-point, with the channel's inner planes held, and lined up the two sides by the potentials at their atoms. The insulator's edges are medians over 6 cells of the glass alone, which PET-MAD quenched and r²SCAN relaxed. They are from PBE0 with 1/ε∞ of exact exchange, in one snapshot of PET-MAD's zero-point and 300 K vibrations. The channel's edges are HSE06's at r²SCAN's lattice, with the valence edge raised as spin–orbit coupling raises r²SCAN's. The code is our DFT code, but for the channel's lattice and spin–orbit shift and the glass's ε∞, which are VASP's.", "check_against_measurements": {"summary": "This method failed its check, against internal photoemission from one group on 12 channels and photoemission from seven groups on silicon. Between channels, a change in the insulator's conduction edge over the channel's valence edge was 0.68 eV off (root mean square), where 0.5 was allowed and predicting no change gives 0.70. A change of insulator was 0.69 eV off for electrons, against 0.64, and 0.87 for holes, against 0.92. Without silica, both were about twice as far off as predicting no change. Against internal photoemission, the conduction edges of insulators other than silica lay 0.5 eV too low on silicon, on average, and 0.5 eV too high on germanium. Barriers for holes were 0.7 eV too high on average, and Al₂O₃'s and HfO₂'s on silicon 0.9 to 2.3 eV too high. Nine of the alloy channels weren't compared, SiGe among them. The channel's gap, which the barrier for electrons subtracts, is unchecked, as are the density, the permittivity and the bonds.", "properties": {}}, "caveats": ["The potential feels no long-range field, and it sets where the ions near the interface end up, and so the interface's dipole. Melting eight pairs again in r²SCAN moved their mean barriers by up to 0.7 eV, and the standard errors leave that out.", "A stack has a gap if r²SCAN gives it over 0.3 eV at its one k-point. The others are averaged in, and the mean is unsound if they are the majority.", "By our own rule, a cell is partly crystallised if its cations' strongest Bragg peak is over half a perfect crystal's. Glassy ones have 0.15 to 0.4 of it, and some lie between.", "The hybrid's gaps of these glasses can miss those of real films by about 2 eV either way. Silica's is 9.9 eV against a measured 8.9 (Afanas'ev and Stesmans, 2000)."], "caution": "Some of these results are doubtful; see the notes after them.", "this_stack": {"electron_barrier_ev": 3.283, "hole_barrier_ev": 1.276, "r2scan_gap_at_one_k_point_ev": 0.351}, "mean_of_all_stacks": {"electron_barrier_ev": 2.989, "hole_barrier_ev": 1.572, "percent_with_a_gap": 50.0}, "partly_crystallised": false, "strongest_bragg_peak_of_the_cations": 0.263, "mean_atom_of_the_channel_faces": {"bonds_to_insulator_anions": 1.812, "bonds_to_insulator_cations": 0.062, "bonds_along_the_face": 0.125, "share_with_under_four_bonds": 0.062}, "largest_force_left_ev_angstrom": 0.119, "quench_ps": 14.1, "structure_from_learned_potential": {"lattice_angstrom": [[11.592, 0.0, 0.0], [0.0, 11.592, 0.0], [0.0, 0.0, 31.616]], "sites_fractional": [["Ge", 0.9734, 0.9838, 0.4649], ["Ge", 0.2498, 0.2485, 0.4708], ["Ge", 0.0436, 0.5029, 0.474], ["Ge", 0.2162, 0.7487, 0.4528], ["Ge", 0.5249, 0.9982, 0.4676], ["Ge", 0.7209, 0.2308, 0.4671], ["Ge", 0.542, 0.5437, 0.4529], ["Ge", 0.697, 0.6986, 0.4527], ["Ge", 0.125, 0.3665, 0.4185], ["Sn", 0.374, 0.1092, 0.4198], ["Ge", 0.1021, 0.8803, 0.4105], ["Sn", 0.3734, 0.6317, 0.4102], ["Ge", 0.6225, 0.3722, 0.4155], ["Sn", 0.8682, 0.1308, 0.4145], ["Ge", 0.6252, 0.8754, 0.4132], ["Sn", 0.8833, 0.6041, 0.421], ["Ge", 0.0041, 0.2556, 0.368], ["Ge", 0.241, 0.9944, 0.3678], ["Ge", 0.9923, 0.7443, 0.3673], ["Ge", 0.2422, 0.4903, 0.3683], ["Ge", 0.4964, 0.2492, 0.3696], ["Ge", 0.7475, 0.9953, 0.3665], ["Ge", 0.5056, 0.7599, 0.3646], ["Ge", 0.7481, 0.4904, 0.3682], ["Ge", 0.125, 0.125, 0.3223], ["Ge", 0.375, 0.375, 0.3223], ["Ge", 0.125, 0.625, 0.3223], ["Ge", 0.375, 0.875, 0.3223], ["Ge", 0.625, 0.125, 0.3223], ["Ge", 0.875, 0.375, 0.3223], ["Ge", 0.625, 0.625, 0.3223], ["Ge", 0.875, 0.875, 0.3223], ["Ge", 0.0041, 0.9959, 0.278], ["Ge", 0.2459, 0.2541, 0.278], ["Ge", 0.0041, 0.4959, 0.278], ["Ge", 0.2459, 0.7541, 0.278], ["Ge", 0.5041, 0.9959, 0.278], ["Ge", 0.7459, 0.2541, 0.278], ["Ge", 0.5041, 0.4959, 0.278], ["Ge", 0.7459, 0.7541, 0.278], ["Ge", 0.125, 0.375, 0.2307], ["Sn", 0.375, 0.125, 0.2307], ["Ge", 0.125, 0.875, 0.2307], ["Sn", 0.375, 0.625, 0.2307], ["Ge", 0.625, 0.375, 0.2307], ["Sn", 0.875, 0.125, 0.2307], ["Ge", 0.625, 0.875, 0.2307], ["Sn", 0.875, 0.625, 0.2307], ["Ge", 0.0041, 0.2541, 0.1833], ["Ge", 0.2459, 0.9959, 0.1833], ["Ge", 0.0041, 0.7541, 0.1833], ["Ge", 0.2459, 0.4959, 0.1833], ["Ge", 0.5041, 0.2541, 0.1833], ["Ge", 0.7459, 0.9959, 0.1833], ["Ge", 0.5041, 0.7541, 0.1833], ["Ge", 0.7459, 0.4959, 0.1833], ["Ge", 0.125, 0.125, 0.139], ["Ge", 0.375, 0.375, 0.139], ["Ge", 0.125, 0.625, 0.139], ["Ge", 0.375, 0.875, 0.139], ["Ge", 0.625, 0.125, 0.139], ["Ge", 0.875, 0.375, 0.139], ["Ge", 0.625, 0.625, 0.139], ["Ge", 0.875, 0.875, 0.139], ["Ge", 0.0091, 0.9928, 0.0919], ["Ge", 0.2388, 0.2598, 0.0944], ["Ge", 0.9874, 0.5127, 0.0935], ["Ge", 0.2569, 0.7493, 0.0934], ["Ge", 0.5043, 0.9952, 0.0972], ["Ge", 0.7559, 0.2454, 0.0938], ["Ge", 0.507, 0.4972, 0.0938], ["Ge", 0.7444, 0.7583, 0.0889], ["Ge", 0.1044, 0.3805, 0.0511], ["Sn", 0.3775, 0.1265, 0.0526], ["Ge", 0.1503, 0.8835, 0.0471], ["Sn", 0.3924, 0.6312, 0.0418], ["Ge", 0.6404, 0.3803, 0.0513], ["Sn", 0.8754, 0.111, 0.0409], ["Ge", 0.6162, 0.8894, 0.0439], ["Sn", 0.8878, 0.6548, 0.0344], ["Ge", 0.9852, 0.2696, 0.997], ["Ge", 0.2824, 0.9943, 0.9964], ["Ge", 0.0632, 0.7769, 0.9877], ["Ge", 0.2177, 0.5195, 0.0104], ["Ge", 0.5253, 0.2454, 0.0107], ["Ge", 0.71, 0.0234, 0.9906], ["Ge", 0.4835, 0.7937, 0.9906], ["Ge", 0.7673, 0.4826, 0.9997], ["N", 0.9899, 0.1408, 0.6828], ["Lu", 0.907, 0.1114, 0.5419], ["Hf", 0.4069, 0.5006, 0.8606], ["O", 0.7085, 0.4969, 0.9477], ["Hf", 0.3863, 0.4019, 0.5241], ["O", 0.6823, 0.228, 0.6181], ["N", 0.9152, 0.7228, 0.8197], ["O", 0.1005, 0.6898, 0.8877], ["Lu", 0.7641, 0.405, 0.7137], ["O", 0.2696, 0.0553, 0.7965], ["O", 0.8683, 0.3574, 0.6608], ["O", 0.1918, 0.8206, 0.8223], ["O", 0.5086, 0.6956, 0.7731], ["O", 0.2267, 0.1386, 0.7022], ["Hf", 0.6592, 0.1387, 0.7665], ["Lu", 0.8434, 0.6926, 0.7355], ["O", 0.0053, 0.4974, 0.9083], ["O", 0.8291, 0.5765, 0.6855], ["Lu", 0.9137, 0.9933, 0.7178], ["Lu", 0.8582, 0.4117, 0.5609], ["O", 0.3623, 0.3597, 0.4641], ["O", 0.5573, 0.5771, 0.8755], ["Lu", 0.3942, 0.8989, 0.5413], ["O", 0.0753, 0.1736, 0.7861], ["O", 0.4414, 0.335, 0.8839], ["O", 0.2138, 0.2306, 0.6178], ["O", 0.2139, 0.1896, 0.8793], ["O", 0.6324, 0.4758, 0.6719], ["Hf", 0.8264, 0.8877, 0.8124], ["O", 0.3984, 0.8842, 0.7528], ["Hf", 0.124, 0.3416, 0.5725], ["O", 0.2013, 0.9773, 0.8749], ["O", 0.2832, 0.3496, 0.7979], ["O", 0.1074, 0.8918, 0.6712], ["N", 0.5741, 0.0224, 0.7254], ["O", 0.5661, 0.7611, 0.9441], ["Lu", 0.6444, 0.619, 0.812], ["Lu", 0.116, 0.9377, 0.5457], ["Lu", 0.56, 0.3779, 0.6195], ["Lu", 0.5786, 0.637, 0.5519], ["O", 0.1555, 0.385, 0.7105], ["O", 0.7637, 0.5332, 0.7678], ["Hf", 0.0643, 0.2437, 0.7281], ["O", 0.0653, 0.7706, 0.5655], ["Lu", 0.1318, 0.3117, 0.8366], ["O", 0.4972, 0.3028, 0.5584], ["N", 0.7783, 0.7756, 0.6064], ["Lu", 0.2756, 0.5732, 0.6224], ["O", 0.8652, 0.8383, 0.6867], ["O", 0.3232, 0.5963, 0.8167], ["O", 0.8088, 0.516, 0.8623], ["N", 0.4886, 0.5371, 0.5065], ["O", 0.7067, 0.7124, 0.5092], ["Hf", 0.868, 0.2012, 0.6395], ["N", 0.6185, 0.1189, 0.4843], ["Lu", 0.3519, 0.1569, 0.5807], ["Lu", 0.4796, 0.5789, 0.6922], ["O", 0.067, 0.4696, 0.8057], ["N", 0.0354, 0.6565, 0.7292], ["O", 0.9278, 0.3465, 0.7428], ["O", 0.4893, 0.0613, 0.5519], ["O", 0.6267, 0.156, 0.9805], ["O", 0.8705, 0.3722, 0.9823], ["Lu", 0.8656, 0.3787, 0.9103], ["Lu", 0.3535, 0.0641, 0.8545], ["O", 0.2352, 0.0971, 0.9594], ["O", 0.7703, 0.0519, 0.6655], ["Lu", 0.0008, 0.5101, 0.6642], ["Hf", 0.7368, 0.602, 0.6317], ["O", 0.019, 0.2344, 0.9442], ["O", 0.3681, 0.8833, 0.9676], ["O", 0.8087, 0.0409, 0.7713], ["N", 0.9615, 0.2555, 0.5861], ["Lu", 0.8859, 0.4194, 0.8039], ["O", 0.2465, 0.8235, 0.5035], ["O", 0.4098, 0.865, 0.8522], ["O", 0.3361, 0.7183, 0.5788], ["O", 0.5236, 0.4576, 0.8087], ["N", 0.8898, 0.9278, 0.5075], ["O", 0.7104, 0.9662, 0.9406], ["O", 0.838, 0.7002, 0.9235], ["Lu", 0.2139, 0.5096, 0.7639], ["Lu", 0.6019, 0.9203, 0.8885], ["Lu", 0.2445, 0.8063, 0.8918], ["O", 0.5006, 0.171, 0.7955], ["Lu", 0.3744, 0.0719, 0.7428], ["O", 0.6869, 0.4912, 0.5815], ["N", 0.2658, 0.9892, 0.5829], ["Hf", 0.1034, 0.0076, 0.8143], ["O", 0.8933, 0.5498, 0.6084], ["Lu", 0.2985, 0.2903, 0.9268], ["O", 0.5475, 0.8188, 0.5627], ["Lu", 0.3093, 0.303, 0.6761], ["N", 0.7729, 0.2634, 0.521], ["O", 0.9441, 0.2983, 0.8544], ["O", 0.3245, 0.6278, 0.9028], ["N", 0.0243, 0.4494, 0.5273], ["N", 0.3383, 0.6959, 0.6713], ["Hf", 0.177, 0.7453, 0.694], ["O", 0.6846, 0.7617, 0.862], ["O", 0.2352, 0.4235, 0.8804], ["O", 0.5455, 0.6285, 0.6187], ["N", 0.9701, 0.0397, 0.8561], ["O", 0.1046, 0.6631, 0.6443], ["Lu", 0.1397, 0.0628, 0.6426], ["O", 0.6758, 0.237, 0.7147], ["Hf", 0.0646, 0.745, 0.7864], ["O", 0.1443, 0.6368, 0.9781], ["O", 0.4592, 0.2943, 0.964], ["O", 0.2673, 0.4889, 0.5579], ["Hf", 0.7156, 0.8792, 0.6533], ["O", 0.5002, 0.0763, 0.895], ["Lu", 0.1869, 0.659, 0.5405], ["O", 0.3847, 0.4661, 0.7331], ["O", 0.4588, 0.2059, 0.6392], ["Hf", 0.629, 0.1631, 0.5506], ["O", 0.2345, 0.7062, 0.7549], ["Hf", 0.5934, 0.1184, 0.6684], ["O", 0.4314, 0.2419, 0.7216], ["O", 0.3981, 0.4494, 0.6446], ["Lu", 0.5739, 0.2303, 0.9125], ["N", 0.6116, 0.7605, 0.6841], ["O", 0.7468, 0.0449, 0.5678], ["Hf", 0.3561, 0.7667, 0.798], ["Hf", 0.5716, 0.8414, 0.7395], ["O", 0.0637, 0.0749, 0.5001], ["O", 0.1328, 0.4463, 0.6224], ["Lu", 0.0879, 0.0668, 0.9151], ["O", 0.7533, 0.2308, 0.897], ["Hf", 0.1718, 0.5494, 0.9162], ["N", 0.2479, 0.2603, 0.5291], ["N", 0.7211, 0.8086, 0.7718], ["Lu", 0.743, 0.867, 0.5454], ["Lu", 0.9812, 0.8037, 0.6226], ["Hf", 0.4378, 0.3398, 0.775], ["O", 0.104, 0.87, 0.9455], ["O", 0.5635, 0.9654, 0.6378], ["Hf", 0.6732, 0.6516, 0.9135], ["N", 0.1422, 0.6253, 0.4754], ["O", 0.001, 0.996, 0.5956], ["O", 0.7583, 0.2553, 0.8027], ["N", 0.0039, 0.9062, 0.7729], ["Lu", 0.4612, 0.7907, 0.6283], ["Hf", 0.8325, 0.1532, 0.8478], ["O", 0.2345, 0.4355, 0.9636], ["O", 0.7174, 0.0077, 0.8451], ["Hf", 0.9321, 0.6418, 0.8776]]}, "structure_after_r2scan": {"lattice_angstrom": [[11.592, 0.0, 0.0], [0.0, 11.592, 0.0], [0.0, 0.0, 31.616]], "sites_fractional": [["Ge", 0.9741, 0.9731, 0.4681], ["Ge", 0.2511, 0.2424, 0.4746], ["Ge", 0.0449, 0.5002, 0.4783], ["Ge", 0.2184, 0.7437, 0.455], ["Ge", 0.5235, 0.9979, 0.4732], ["Ge", 0.7243, 0.2254, 0.471], ["Ge", 0.5438, 0.5403, 0.4562], ["Ge", 0.6942, 0.6971, 0.4564], ["Ge", 0.1227, 0.3662, 0.4176], ["Sn", 0.3793, 0.1075, 0.4184], ["Ge", 0.1071, 0.8785, 0.4102], ["Sn", 0.3754, 0.6271, 0.4107], ["Ge", 0.6261, 0.3708, 0.4149], ["Sn", 0.8692, 0.1261, 0.4146], ["Ge", 0.6194, 0.8786, 0.4137], ["Sn", 0.884, 0.6073, 0.4214], ["Ge", 0.0031, 0.253, 0.3678], ["Ge", 0.2426, 0.9963, 0.3675], ["Ge", 0.9943, 0.7446, 0.3674], ["Ge", 0.2419, 0.4902, 0.3682], ["Ge", 0.4984, 0.2499, 0.3693], ["Ge", 0.7455, 0.9926, 0.3666], ["Ge", 0.505, 0.7575, 0.3651], ["Ge", 0.75, 0.4919, 0.3683], ["Ge", 0.125, 0.125, 0.3223], ["Ge", 0.375, 0.375, 0.3223], ["Ge", 0.125, 0.625, 0.3223], ["Ge", 0.375, 0.875, 0.3223], ["Ge", 0.625, 0.125, 0.3223], ["Ge", 0.875, 0.375, 0.3223], ["Ge", 0.625, 0.625, 0.3223], ["Ge", 0.875, 0.875, 0.3223], ["Ge", 0.0041, 0.9959, 0.278], ["Ge", 0.2459, 0.2541, 0.278], ["Ge", 0.0041, 0.4959, 0.278], ["Ge", 0.2459, 0.7541, 0.278], ["Ge", 0.5041, 0.9959, 0.278], ["Ge", 0.7459, 0.2541, 0.278], ["Ge", 0.5041, 0.4959, 0.278], ["Ge", 0.7459, 0.7541, 0.278], ["Ge", 0.125, 0.375, 0.2307], ["Sn", 0.375, 0.125, 0.2307], ["Ge", 0.125, 0.875, 0.2307], ["Sn", 0.375, 0.625, 0.2307], ["Ge", 0.625, 0.375, 0.2307], ["Sn", 0.875, 0.125, 0.2307], ["Ge", 0.625, 0.875, 0.2307], ["Sn", 0.875, 0.625, 0.2307], ["Ge", 0.0041, 0.2541, 0.1833], ["Ge", 0.2459, 0.9959, 0.1833], ["Ge", 0.0041, 0.7541, 0.1833], ["Ge", 0.2459, 0.4959, 0.1833], ["Ge", 0.5041, 0.2541, 0.1833], ["Ge", 0.7459, 0.9959, 0.1833], ["Ge", 0.5041, 0.7541, 0.1833], ["Ge", 0.7459, 0.4959, 0.1833], ["Ge", 0.125, 0.125, 0.139], ["Ge", 0.375, 0.375, 0.139], ["Ge", 0.125, 0.625, 0.139], ["Ge", 0.375, 0.875, 0.139], ["Ge", 0.625, 0.125, 0.139], ["Ge", 0.875, 0.375, 0.139], ["Ge", 0.625, 0.625, 0.139], ["Ge", 0.875, 0.875, 0.139], ["Ge", 0.0074, 0.9933, 0.0932], ["Ge", 0.2394, 0.2593, 0.0955], ["Ge", 0.9869, 0.5125, 0.0938], ["Ge", 0.2562, 0.7491, 0.0947], ["Ge", 0.5025, 0.9972, 0.0984], ["Ge", 0.7562, 0.2447, 0.0945], ["Ge", 0.5073, 0.4971, 0.0948], ["Ge", 0.7453, 0.7584, 0.0895], ["Ge", 0.105, 0.3791, 0.0528], ["Sn", 0.3783, 0.1288, 0.0531], ["Ge", 0.1484, 0.8839, 0.0498], ["Sn", 0.3909, 0.6302, 0.043], ["Ge", 0.6402, 0.3793, 0.0528], ["Sn", 0.8764, 0.1117, 0.041], ["Ge", 0.6151, 0.8908, 0.0465], ["Sn", 0.885, 0.6529, 0.0337], ["Ge", 0.988, 0.2703, 0.9986], ["Ge", 0.2793, 0.9942, 0.9998], ["Ge", 0.0649, 0.7727, 0.992], ["Ge", 0.2182, 0.5163, 0.0132], ["Ge", 0.5278, 0.2448, 0.012], ["Ge", 0.708, 0.022, 0.9933], ["Ge", 0.4818, 0.7957, 0.9952], ["Ge", 0.7685, 0.4769, 0.0015], ["N", 0.9924, 0.1328, 0.6877], ["Lu", 0.9128, 0.1032, 0.5464], ["Hf", 0.404, 0.4962, 0.8653], ["O", 0.7083, 0.4887, 0.9502], ["Hf", 0.389, 0.3918, 0.527], ["O", 0.6885, 0.2206, 0.6194], ["N", 0.9184, 0.7236, 0.8231], ["O", 0.0984, 0.6886, 0.8912], ["Lu", 0.7686, 0.4007, 0.718], ["O", 0.2773, 0.0551, 0.8008], ["O", 0.8724, 0.3503, 0.6644], ["O", 0.1996, 0.8168, 0.8267], ["O", 0.5315, 0.7083, 0.7852], ["O", 0.2293, 0.1341, 0.7055], ["Hf", 0.6624, 0.145, 0.7684], ["Lu", 0.8521, 0.6898, 0.7395], ["O", 0.0024, 0.4956, 0.911], ["O", 0.8373, 0.5716, 0.6893], ["Lu", 0.9068, 0.9883, 0.724], ["Lu", 0.8621, 0.4042, 0.5654], ["O", 0.3641, 0.3488, 0.4664], ["O", 0.555, 0.5633, 0.8841], ["Lu", 0.4002, 0.8873, 0.5451], ["O", 0.0822, 0.1732, 0.7894], ["O", 0.4357, 0.3258, 0.886], ["O", 0.218, 0.2209, 0.6205], ["O", 0.211, 0.1866, 0.8829], ["O", 0.6406, 0.4692, 0.6743], ["Hf", 0.8437, 0.8925, 0.8165], ["O", 0.4078, 0.8836, 0.7576], ["Hf", 0.1284, 0.3314, 0.5783], ["O", 0.2012, 0.9748, 0.879], ["O", 0.2873, 0.3512, 0.8016], ["O", 0.1208, 0.8832, 0.6728], ["N", 0.5779, 0.024, 0.7288], ["O", 0.5637, 0.7572, 0.9503], ["Lu", 0.6473, 0.5963, 0.8208], ["Lu", 0.1275, 0.9312, 0.5504], ["Lu", 0.5658, 0.3697, 0.6232], ["Lu", 0.5763, 0.6291, 0.5565], ["O", 0.1625, 0.3814, 0.7135], ["O", 0.7665, 0.5335, 0.7711], ["Hf", 0.07, 0.2398, 0.7314], ["O", 0.075, 0.7638, 0.5683], ["Lu", 0.1356, 0.3112, 0.8393], ["O", 0.5009, 0.2961, 0.5613], ["N", 0.7845, 0.7664, 0.6105], ["Lu", 0.2824, 0.5666, 0.6254], ["O", 0.8807, 0.833, 0.6876], ["O", 0.3313, 0.5955, 0.8204], ["O", 0.8078, 0.5147, 0.864], ["N", 0.4901, 0.5274, 0.5089], ["O", 0.7068, 0.7045, 0.5123], ["Hf", 0.872, 0.1952, 0.6442], ["N", 0.6184, 0.1183, 0.4869], ["Lu", 0.3585, 0.1463, 0.5842], ["Lu", 0.4897, 0.5753, 0.6941], ["O", 0.0752, 0.4732, 0.8105], ["N", 0.0454, 0.6482, 0.7344], ["O", 0.9394, 0.3515, 0.7447], ["O", 0.4972, 0.0526, 0.5546], ["O", 0.6298, 0.1562, 0.9824], ["O", 0.8707, 0.3676, 0.9842], ["Lu", 0.8636, 0.3741, 0.9112], ["Lu", 0.3556, 0.0616, 0.8597], ["O", 0.2321, 0.0957, 0.9626], ["O", 0.7748, 0.0444, 0.6693], ["Lu", 0.0106, 0.5018, 0.672], ["Hf", 0.7467, 0.592, 0.6348], ["O", 0.0212, 0.2347, 0.9461], ["O", 0.3662, 0.8831, 0.9726], ["O", 0.8225, 0.0654, 0.7801], ["N", 0.9662, 0.2483, 0.5898], ["Lu", 0.8936, 0.4235, 0.806], ["O", 0.2525, 0.8157, 0.5052], ["O", 0.4136, 0.8665, 0.858], ["O", 0.3501, 0.7069, 0.579], ["O", 0.5257, 0.4539, 0.8147], ["N", 0.8769, 0.9208, 0.5057], ["O", 0.7102, 0.9583, 0.9447], ["O", 0.8366, 0.6943, 0.9287], ["Lu", 0.2196, 0.5123, 0.7672], ["Lu", 0.6054, 0.9175, 0.89], ["Lu", 0.2454, 0.8029, 0.8948], ["O", 0.5078, 0.175, 0.7984], ["Lu", 0.3807, 0.0707, 0.7469], ["O", 0.6896, 0.4835, 0.5842], ["N", 0.2764, 0.9775, 0.5868], ["Hf", 0.1098, 0.0082, 0.8173], ["O", 0.9004, 0.5386, 0.6122], ["Lu", 0.2958, 0.2859, 0.9304], ["O", 0.5572, 0.8135, 0.5656], ["Lu", 0.3118, 0.2972, 0.6785], ["N", 0.7785, 0.2547, 0.5238], ["O", 0.9471, 0.2972, 0.8552], ["O", 0.3217, 0.625, 0.9068], ["N", 0.0269, 0.4423, 0.5299], ["N", 0.3448, 0.6908, 0.6739], ["Hf", 0.1853, 0.7391, 0.6977], ["O", 0.6794, 0.7496, 0.867], ["O", 0.2342, 0.4209, 0.8844], ["O", 0.5525, 0.625, 0.6231], ["N", 0.9723, 0.0379, 0.8578], ["O", 0.1108, 0.6536, 0.6489], ["Lu", 0.1422, 0.0556, 0.6485], ["O", 0.6792, 0.2345, 0.7148], ["Hf", 0.0727, 0.7423, 0.7909], ["O", 0.1434, 0.6336, 0.982], ["O", 0.4596, 0.2931, 0.966], ["O", 0.272, 0.4803, 0.5604], ["Hf", 0.7252, 0.8683, 0.6585], ["O", 0.5059, 0.0737, 0.8983], ["Lu", 0.1954, 0.6524, 0.5429], ["O", 0.3946, 0.4718, 0.738], ["O", 0.4637, 0.1975, 0.6419], ["Hf", 0.6343, 0.1565, 0.5555], ["O", 0.2449, 0.7079, 0.7589], ["Hf", 0.5995, 0.1087, 0.6709], ["O", 0.4301, 0.243, 0.7252], ["O", 0.4044, 0.4435, 0.648], ["Lu", 0.5756, 0.2301, 0.9134], ["N", 0.6175, 0.7546, 0.6899], ["O", 0.7525, 0.037, 0.5703], ["Hf", 0.3669, 0.7671, 0.8025], ["Hf", 0.5851, 0.8429, 0.7451], ["O", 0.0647, 0.0602, 0.503], ["O", 0.1399, 0.4374, 0.6267], ["Lu", 0.0842, 0.0648, 0.9169], ["O", 0.7528, 0.2287, 0.8951], ["Hf", 0.1685, 0.5469, 0.9193], ["N", 0.2506, 0.2501, 0.5321], ["N", 0.7509, 0.8412, 0.7665], ["Lu", 0.7411, 0.8578, 0.551], ["Lu", 0.9896, 0.7951, 0.6267], ["Hf", 0.4408, 0.3407, 0.7784], ["O", 0.1013, 0.8663, 0.9501], ["O", 0.5727, 0.9555, 0.6411], ["Hf", 0.6693, 0.6492, 0.9192], ["N", 0.1466, 0.6192, 0.4771], ["O", 0.0071, 0.9875, 0.5981], ["O", 0.7577, 0.2711, 0.8022], ["N", 0.0117, 0.905, 0.777], ["Lu", 0.4692, 0.788, 0.6333], ["Hf", 0.837, 0.154, 0.8448], ["O", 0.2327, 0.4326, 0.9668], ["O", 0.7259, 0.0016, 0.8494], ["Hf", 0.9295, 0.6411, 0.8815]]}, "definitions": "The barrier for holes is the channel's valence edge less the insulator's, and that for electrons is the insulator's conduction edge less the channel's. By our own rule, the glass's valence edge passes over one filled level for every 20 anions, which in oxides usually puts it 0.2 to 0.7 eV under the highest, and with nitrogen can put it further. Its conduction edge passes over up to as many empty levels that are spread over fewer than ten atoms.", "notes_on_the_results": {"caveats": ["The channel has next to no gap in this calculation, and any that the real one has would lower the barrier for electrons."]}, "run_times": ["r²SCAN and HSE06 on the channel's crystal in our DFT code (8 atoms): 55 s on 16 vCPUs (Intel Xeon).", "melt, quench and vibrations of the glass with PET-MAD, 6 runs (102 atoms): 1,607 to 2,399 s each on 4 vCPUs (AMD EPYC).", "r²SCAN relaxation of the glass in our DFT code, 6 runs (102 atoms): 269 to 1,054 s each on 16 vCPUs (AMD EPYC).", "levels of the glass in our DFT code, once with HSE06 and twice with dielectric-dependent PBE0, 6 runs (102 atoms): 591 to 1,248 s each on 16 vCPUs (AMD EPYC, Intel Xeon).", "melt and quench of the insulator on the channel with PET-MAD, 10 runs (235 atoms): 944 to 1,644 s each on 16 vCPUs (AMD EPYC).", "r²SCAN relaxation of the stack in our DFT code, 10 runs (235 atoms): 434 to 1,047 s each on 16 vCPUs (AMD EPYC, Intel Xeon)."]}